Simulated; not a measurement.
{"formula": "PbPdP2O7", "space_group": "Pnma", "property": "effective masses", "method": {"name": "r²SCAN without spin–orbit coupling or phonons, as the bare bands' conductivity masses, averaged over each edge's carriers at 300 K", "program": "The DFT code and BoltzTraP2 26.3.1"}, "notes": ["A carrier's mass is the harmonic mean over directions.", "The distance to the next band is the least at one k-point, among the states within 0.1 eV of the edge.", "Spin–orbit coupling on its heavy atoms can change the masses markedly.", "Values are capped at 50 mₑ. A heavier mass is only rough, and the interpolation's noise can make it far too light.", "Coordinates of k are in the reciprocal axes of the conventional cell."], "caution": "Some of these results are doubtful; see the notes after them.", "values": {"electron_mass_mₑ": 4.4, "electron_masses_by_direction_mₑ": {"along c": 2.7, "along b": 5.0, "along a": 8.7}, "electron_density_of_states_mass_mₑ": 5.1, "effective_density_of_conduction_states_at_300_K_per_cm3": 2.9e+20, "conduction_bottom_at": "near k = (0, 0, 0.4)", "distance_to_the_next_conduction_band_eV": 0.0, "hole_mass_mₑ": 1.0, "hole_masses_by_direction_mₑ": {"along b": 0.35, "along c": "over 50", "along a": "over 50"}, "hole_density_of_states_mass_mₑ": 5.6, "effective_density_of_valence_states_at_300_K_per_cm3": 3.4e+20, "valence_top_at": "Γ", "distance_to_the_next_valence_band_eV": 0.0}, "structure": {"cell": {"a": 13.504, "b": 5.989, "c": 7.402}, "sites": [["Pb", "4c", 0.2425, 0.25, 0.2589], ["Pd", "4a", 0, 0, 0], ["P", "4c", 0.1224, 0.25, 0.715], ["P", "4c", 0.4117, 0.25, 0.823], ["O", "4c", 0.023, 0.25, 0.5956], ["O", "4c", 0.2095, 0.25, 0.5915], ["O", "4c", 0.3387, 0.25, 0.9726], ["O", "8d", 0.0949, 0.5351, 0.2083], ["O", "8d", 0.1192, 0.0375, 0.8341]], "relaxed_in": "r²SCAN", "starting_structure": "a calculated one from the Materials Project"}, "ground_state": {"method": "r²SCAN", "program": "dft", "energy_above_hull_meV_per_atom": 0, "magnetic_order": "none"}, "notes_on_the_results": {"notes": ["Holes, whose edge lies at Γ: 0.35 mₑ along b, 140 along c and 730 along a, with a harmonic mean of 1.03. Their density-of-states mass, with all bands and valleys, is 5.63 mₑ. At the edge's own wavevector, the next band lies 0.01 eV lower. Among the states within 0.1 eV of the edge, that vertical distance falls to zero.", "The gap of these bands, 0.94 eV, is well under HSE06's with spin–orbit coupling, 2.52, so their edges may be other states than the real ones, or have other shapes.", "The remaining notes are on the crystal's structure and ground state.", "In our tests on compounds of Rh, Ir, Pd, Pt or Au with oxygen or a halogen, so narrow a gap in r²SCAN was typically 45 to 65% narrower than HSE06's, which may itself be too wide."], "on_the_method": {"known_error": "We have no test on bands as narrow as its electrons', whose masses depend strongly on the functional, and whose real carriers often hop as small polarons."}}, "run_times": {"this_property": ["r²SCAN single point with band energies, 7 runs (44 atoms, 48 k-points): from 16 s (bands at 1 k-point) to 90 s (bands at 320 k-points) on 16 vCPUs (AMD EPYC), summing to 5.7 min.", "BoltzTraP2, band interpolation and Boltzmann transport (44 atoms, 6 bands, 624 irreducible k-points): 8 s on 4 vCPUs (AMD EPYC).", "Together these used 92 vCPU-minutes."]}}